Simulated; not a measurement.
{"formula": "Bi2SnO5", "space_group": "Pnma", "property": "band gap under pressure", "method": {"name": "r²SCAN, from cells of slightly less and more volume with the shape and atoms relaxed, at 0 K", "program": "dft", "known_error": "In our tests of r²SCAN on nine mostly stiff crystals without moments, the gap's dE/d ln V was on average 1.0 eV from the measured one and its dE/dP 7 meV per GPa, though a soft crystal's error per GPa can be many times that."}, "notes": ["The slopes leave out spin–orbit coupling, which can change them.", "The remaining notes are on the crystal's structure and ground state.", "The gap in r²SCAN is typically 20 to 30% too narrow, by our tests.", "With spin–orbit coupling a gap in r²SCAN is usually too narrow, so it needn't be nearer the real one than the gap without."], "caution": "Some of these results are doubtful; see the notes after them.", "values": {"gap_slope_with_pressure_meV_per_GPa": null, "gap_slope_with_log_volume_eV": null, "least_direct_gap_slope_with_log_volume_eV": null, "hydrostatic_bulk_modulus_GPa": 52.9}, "structure": {"cell": {"a": 8.05, "b": 3.823, "c": 15.898}, "sites": [["Bi", "4c", 0.1333, 0.25, 0.079], ["Bi", "4c", 0.1758, 0.25, 0.7461], ["Sn", "4c", 0.0968, 0.25, 0.4261], ["O", "4c", 0.226, 0.25, 0.3159], ["O", "4c", 0.308, 0.25, 0.4972], ["O", "4c", 0.3749, 0.25, 0.1429], ["O", "4c", 0.3989, 0.25, 0.6717], ["O", "4c", 0.4351, 0.25, 0.9577]], "relaxed_in": "r²SCAN", "starting_structure": "a calculated one from the Alexandria database"}, "ground_state": {"method": "r²SCAN", "program": "dft", "energy_above_hull_meV_per_atom": 87, "band_gap_eV": 1.86, "band_gap_with_spin_orbit_eV": 1.6, "magnetic_order": "none"}, "notes_on_the_results": {"notes": ["With 2% less and more volume (steps of 0.02 in ln V), and the shape and atoms relaxed, the pressure changes by +1.23 and −0.89 GPa, which is a bulk modulus of 52.9 GPa. Each 1% of volume changes a by 1.04%, b by 0.04% and c by −0.08%.", "The r²SCAN gap changes by −114 meV when squeezed and by +91 meV when stretched. Those make no single slope. The squeezed side alone gives a dE/d ln V of 5.72 eV and the stretched side 4.56, and neither counts as a result.", "The least direct gap changes by −178 meV when squeezed and by +120 meV when stretched. Those make no single slope. The squeezed side alone gives a dE/d ln V of 8.90 eV and the stretched side 5.98, and neither counts as a result.", "A small strain leads to a lower energy, so the structure may be unstable, and these results are for it with its symmetry kept.", "The remaining notes are on the crystal's structure and ground state.", "The ground state's band edges weren't searched for again with spin–orbit coupling, so its gap with that may be too wide."]}, "run_times": {"this_property": ["r²SCAN relaxation in a fixed cell, 8 runs (32 atoms, 80 k-points): from 32 s (4 steps) to 69 s (7 steps) on 16 vCPUs (AMD EPYC), summing to 6.5 min.", "r²SCAN single point with band energies, 3 runs (32 atoms, bands at 49 k-points): from 17 s (20 k-points) to 19 s (16 k-points) on 16 vCPUs (AMD EPYC), summing to 53 s.", "Together these used 2.0 vCPU-hours."]}}